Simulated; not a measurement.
{"material": "amorphous Si₀.₇Y₀.₃O₁.₈₅ on GaN", "family": "amorphous insulators on GaN and silicon carbide", "design": {"channel": "GaN", "host": "Si", "guest": "Y", "share": 0.3, "nitrogen": 0}, "what": "one cell of amorphous Si₀.₇Y₀.₃O₁.₈₅", "formula": "Y12O74Si28", "method": "Quenched from the melt with the learned potential PET-MAD, which also gave the vibrations, and relaxed with its cell in r²SCAN (our DFT code). The gap with vibrations is from one snapshot, so its difference from the gap at rest is noisy. A gap is at Γ. It passes over one filled level for every 20 anions, and up to as many empty ones that are spread over fewer than ten atoms. The optical permittivity is from r²SCAN in VASP.", "check_against_measurements": {"summary": "Barriers for holes were compared with 18 photoemission values from three groups, mostly of simple oxides on GaN. A change of insulator within one group's values was 0.63 eV off, against 1.03 eV for predicting no change, but among the metal oxides alone it was hardly better than predicting no change. Barriers for electrons failed the same check (1.6 eV off, no better than no change), and oxynitrides, the interface's own dipole and the other properties are unchecked.", "properties": {"barrier for holes": {"bar": "missed, with an error in a change of 0.63 eV, where 0.5 was allowed and predicting no change gives 1.03", "least_change_taken_as_resolved": "0.65 eV"}}, "failed": {"barrier for electrons": "an error in a change of 1.63 eV, against a bar of 0.50 and 1.60 for predicting no change"}}, "caveats": ["The hybrid's gaps of these glasses can miss those of real films by about 2 eV either way. Silica's is 9.9 eV against a measured 8.9 (Afanas'ev and Stesmans, 2000), and MgO's barriers on GaN are 2.3 eV for holes and 0.1 for electrons, against a measured 1.2 and 2.8 (Supardan and colleagues, 2019)."], "caution": "Some of these results are doubtful; see the notes after them.", "quench_ps": 13.8, "partly_crystallised": false, "density_g_cm3": 3.092, "optical_permittivity_zz": 2.58, "gap_ev": {"r2scan": 5.313, "hse06": 6.403, "dielectric_dependent_pbe0": 8.517, "dielectric_dependent_pbe0_with_vibrations": 8.116}, "cations": {"Si": {"anions_around": 4.0, "median_bond_angstrom": 1.619}, "Y": {"anions_around": 6.417, "median_bond_angstrom": 2.324}}, "largest_force_left_ev_angstrom": 0.024, "structure_from_learned_potential": {"lattice_angstrom": [[11.86, 0.0, 0.0], [0.0, 11.86, 0.0], [0.0, 0.0, 11.86]], "sites_fractional": [["O", 0.599, 0.6214, 0.9259], ["O", 0.7157, 0.2049, 0.3639], ["O", 0.0856, 0.4881, 0.5449], ["Si", 0.8332, 0.8342, 0.9909], ["Si", 0.2098, 0.1824, 0.6095], ["O", 0.014, 0.8545, 0.7061], ["O", 0.869, 0.519, 0.5764], ["Si", 0.2252, 0.8259, 0.9971], ["Si", 0.5053, 0.4607, 0.4862], ["O", 0.1799, 0.1641, 0.0604], ["Si", 0.9676, 0.4238, 0.5753], ["O", 0.2239, 0.8458, 0.8622], ["O", 0.4991, 0.7374, 0.6941], ["Si", 0.7842, 0.5431, 0.681], ["Si", 0.6403, 0.1789, 0.7478], ["Si", 0.5612, 0.4014, 0.7031], ["Y", 0.3319, 0.7025, 0.8086], ["O", 0.2253, 0.1575, 0.4692], ["Si", 0.4374, 0.8147, 0.5995], ["O", 0.7625, 0.2353, 0.7639], ["O", 0.9623, 0.3232, 0.485], ["O", 0.3883, 0.5454, 0.9069], ["Y", 0.1342, 0.4033, 0.7897], ["Si", 0.0809, 0.1987, 0.1473], ["O", 0.2717, 0.6986, 0.0058], ["O", 0.7009, 0.8032, 0.9993], ["O", 0.2135, 0.582, 0.703], ["Si", 0.7637, 0.7722, 0.5669], ["O", 0.6873, 0.7569, 0.4568], ["Y", 0.9142, 0.1756, 0.6299], ["O", 0.4729, 0.8315, 0.8993], ["O", 0.9499, 0.519, 0.0925], ["O", 0.5564, 0.4187, 0.8391], ["O", 0.4926, 0.8114, 0.125], ["O", 0.2042, 0.3167, 0.6154], ["Y", 0.6361, 0.7741, 0.8234], ["Si", 0.7772, 0.0855, 0.3881], ["O", 0.5858, 0.3569, 0.4547], ["O", 0.7211, 0.3711, 0.0365], ["O", 0.3997, 0.4644, 0.4028], ["O", 0.0796, 0.703, 0.5658], ["O", 0.2011, 0.4484, 0.3127], ["O", 0.6795, 0.0012, 0.4483], ["Si", 0.9112, 0.6447, 0.1272], ["O", 0.2155, 0.2721, 0.8657], ["O", 0.4936, 0.1823, 0.362], ["O", 0.3165, 0.3423, 0.0574], ["O", 0.337, 0.961, 0.3724], ["O", 0.1075, 0.8464, 0.0621], ["O", 0.6471, 0.0864, 0.6489], ["Y", 0.1317, 0.3139, 0.4078], ["Si", 0.9088, 0.0126, 0.1744], ["O", 0.3124, 0.8333, 0.646], ["O", 0.0557, 0.3338, 0.1374], ["Y", 0.1552, 0.0004, 0.3644], ["O", 0.5497, 0.6971, 0.29], ["O", 0.3089, 0.0991, 0.6552], ["O", 0.142, 0.4886, 0.9827], ["O", 0.7885, 0.6451, 0.1816], ["Si", 0.6394, 0.9763, 0.5751], ["Si", 0.0776, 0.8209, 0.1927], ["O", 0.8463, 0.8669, 0.8578], ["Si", 0.5721, 0.6937, 0.421], ["O", 0.5043, 0.9397, 0.5761], ["O", 0.8816, 0.0966, 0.4696], ["O", 0.32, 0.9112, 0.0525], ["O", 0.8613, 0.9385, 0.072], ["O", 0.042, 0.0005, 0.854], ["O", 0.0075, 0.9351, 0.2376], ["O", 0.0926, 0.1258, 0.6514], ["O", 0.6807, 0.4548, 0.6661], ["O", 0.5274, 0.4674, 0.0629], ["Si", 0.2909, 0.5375, 0.3589], ["Si", 0.94, 0.9454, 0.7879], ["Si", 0.5054, 0.1333, 0.9734], ["Y", 0.404, 0.0847, 0.4795], ["O", 0.5489, 0.233, 0.0542], ["O", 0.0893, 0.9193, 0.5127], ["Si", 0.0178, 0.8224, 0.5722], ["Y", 0.2937, 0.5193, 0.0778], ["O", 0.7026, 0.8735, 0.6401], ["Si", 0.6045, 0.3491, 0.0981], ["O", 0.5819, 0.5722, 0.4769], ["Si", 0.2716, 0.2377, 0.9844], ["O", 0.9092, 0.7242, 0.0143], ["O", 0.7445, 0.6752, 0.6629], ["O", 0.9702, 0.3621, 0.698], ["Si", 0.4546, 0.8915, 0.0215], ["Y", 0.1805, 0.9696, 0.732], ["O", 0.3248, 0.6185, 0.2539], ["Si", 0.517, 0.5131, 0.9295], ["O", 0.5212, 0.0103, 0.0302], ["O", 0.3738, 0.1503, 0.9484], ["O", 0.2527, 0.6076, 0.4721], ["O", 0.8674, 0.0247, 0.7094], ["O", 0.5534, 0.2674, 0.6893], ["O", 0.9838, 0.3618, 0.9281], ["O", 0.1141, 0.1737, 0.2784], ["Y", 0.3753, 0.8022, 0.2752], ["O", 0.6008, 0.3449, 0.2342], ["O", 0.8105, 0.0323, 0.2657], ["O", 0.9652, 0.126, 0.1253], ["Si", 0.0335, 0.4261, 0.0373], ["Si", 0.5958, 0.2686, 0.3494], ["Si", 0.1637, 0.5982, 0.5762], ["O", 0.0071, 0.7056, 0.2076], ["O", 0.1875, 0.8302, 0.2703], ["O", 0.4572, 0.7588, 0.4715], ["Y", 0.8125, 0.3716, 0.8815], ["O", 0.8887, 0.8018, 0.5294], ["O", 0.8284, 0.5352, 0.8063], ["O", 0.5846, 0.1291, 0.8607], ["O", 0.4671, 0.4536, 0.6196], ["Y", 0.6261, 0.6761, 0.1182]]}, "structure_after_r2scan": {"lattice_angstrom": [[11.87, 0.081, 0.656], [0.081, 11.976, 0.464], [0.656, 0.464, 11.53]], "sites_fractional": [["O", 0.6154, 0.6237, 0.935], ["O", 0.755, 0.2225, 0.3929], ["O", 0.1282, 0.4792, 0.575], ["Si", 0.7965, 0.8387, 0.003], ["Si", 0.226, 0.1892, 0.5928], ["O", 0.9655, 0.8115, 0.7171], ["O", 0.9091, 0.5078, 0.5633], ["Si", 0.1959, 0.8205, 0.9907], ["Si", 0.5134, 0.4644, 0.4781], ["O", 0.164, 0.2007, 0.0116], ["Si", 0.0086, 0.4137, 0.5697], ["O", 0.1954, 0.8314, 0.8509], ["O", 0.5058, 0.7429, 0.7067], ["Si", 0.8034, 0.5285, 0.6625], ["Si", 0.652, 0.1748, 0.7563], ["Si", 0.5822, 0.4053, 0.6948], ["Y", 0.3321, 0.7024, 0.8173], ["O", 0.2574, 0.2108, 0.4483], ["Si", 0.4511, 0.8219, 0.6077], ["O", 0.7816, 0.2163, 0.7474], ["O", 0.0202, 0.3288, 0.4682], ["O", 0.4106, 0.5632, 0.9299], ["Y", 0.16, 0.4073, 0.7806], ["Si", 0.0672, 0.1906, 0.1216], ["O", 0.2576, 0.7003, 0.0103], ["O", 0.6628, 0.8152, 0.0219], ["O", 0.2351, 0.5905, 0.7025], ["Si", 0.7695, 0.7672, 0.5568], ["O", 0.6937, 0.7568, 0.4522], ["Y", 0.9314, 0.1698, 0.6035], ["O", 0.4594, 0.8476, 0.8988], ["O", 0.8998, 0.5116, 0.1109], ["O", 0.5708, 0.4362, 0.8285], ["O", 0.4281, 0.8116, 0.1282], ["O", 0.2374, 0.2898, 0.6717], ["Y", 0.6276, 0.7859, 0.8354], ["Si", 0.8083, 0.0975, 0.3845], ["O", 0.5972, 0.3627, 0.4512], ["O", 0.7317, 0.3255, 0.0103], ["O", 0.3969, 0.4482, 0.4215], ["O", 0.0818, 0.6897, 0.5689], ["O", 0.2173, 0.476, 0.3038], ["O", 0.7206, 0.0139, 0.4679], ["Si", 0.8631, 0.6384, 0.1434], ["O", 0.2636, 0.3896, 0.9213], ["O", 0.541, 0.1692, 0.3775], ["O", 0.2791, 0.3247, 0.1389], ["O", 0.2988, 0.9618, 0.3603], ["O", 0.0747, 0.826, 0.0668], ["O", 0.6352, 0.0641, 0.6869], ["Y", 0.1581, 0.3059, 0.3184], ["Si", 0.8942, 0.008, 0.161], ["O", 0.3207, 0.8381, 0.6497], ["O", 0.0206, 0.3177, 0.1527], ["Y", 0.1107, 0.9843, 0.3584], ["O", 0.5495, 0.771, 0.2889], ["O", 0.3105, 0.0824, 0.6216], ["O", 0.1147, 0.515, 0.0787], ["O", 0.7346, 0.637, 0.1995], ["Si", 0.6497, 0.9783, 0.5889], ["Si", 0.0383, 0.8008, 0.205], ["O", 0.8076, 0.8806, 0.8629], ["Si", 0.5776, 0.7144, 0.4105], ["O", 0.5193, 0.9428, 0.5662], ["O", 0.9329, 0.0924, 0.4263], ["O", 0.2743, 0.9222, 0.0247], ["O", 0.8337, 0.9397, 0.0736], ["O", 0.0169, 0.9871, 0.8207], ["O", 0.9734, 0.9227, 0.2385], ["O", 0.1042, 0.1263, 0.6166], ["O", 0.7021, 0.4514, 0.6309], ["O", 0.542, 0.4421, 0.0605], ["Si", 0.3163, 0.5363, 0.3562], ["Si", 0.9155, 0.9308, 0.7695], ["Si", 0.4984, 0.1459, 0.9958], ["Y", 0.3989, 0.0747, 0.4445], ["O", 0.5434, 0.2158, 0.0949], ["O", 0.091, 0.9063, 0.5384], ["Si", 0.0085, 0.8022, 0.5812], ["Y", 0.2849, 0.5211, 0.0911], ["O", 0.7046, 0.8601, 0.6408], ["Si", 0.6192, 0.3277, 0.0974], ["O", 0.5725, 0.58, 0.4237], ["Si", 0.2767, 0.2803, 0.0096], ["O", 0.87, 0.7261, 0.0245], ["O", 0.7626, 0.6597, 0.6496], ["O", 0.9895, 0.3376, 0.6946], ["Si", 0.4116, 0.901, 0.0201], ["Y", 0.1733, 0.957, 0.7034], ["O", 0.3822, 0.6098, 0.2457], ["Si", 0.5371, 0.5152, 0.9331], ["O", 0.4703, 0.018, 0.0415], ["O", 0.3845, 0.2072, 0.9591], ["O", 0.27, 0.626, 0.4551], ["O", 0.8681, 0.0087, 0.6675], ["O", 0.5756, 0.2713, 0.6958], ["O", 0.0091, 0.3961, 0.9351], ["O", 0.1177, 0.1433, 0.2412], ["Y", 0.3463, 0.7962, 0.3043], ["O", 0.64, 0.3351, 0.232], ["O", 0.8022, 0.0603, 0.2539], ["O", 0.969, 0.109, 0.0911], ["Si", 0.0108, 0.4385, 0.0662], ["Si", 0.6303, 0.2686, 0.3602], ["Si", 0.184, 0.6027, 0.5778], ["O", 0.9524, 0.6956, 0.2241], ["O", 0.1432, 0.8081, 0.283], ["O", 0.4617, 0.7589, 0.4874], ["Y", 0.8546, 0.339, 0.8649], ["O", 0.8984, 0.7986, 0.5075], ["O", 0.8298, 0.501, 0.7922], ["O", 0.5977, 0.1436, 0.8882], ["O", 0.4862, 0.4635, 0.6198], ["Y", 0.5765, 0.6774, 0.1345]]}, "notes_on_the_results": {"known_limit": "Against 12 measured cases on GaN and SiC, ten of this method's conduction edges were within about 0.8 eV, as often high as low. MgO's was about 3 eV too low, and that of an oxide of Al and Ti 1.5 eV too high. So a change in the barrier for electrons between insulators was no better than predicting none. "}, "run_times": ["r²SCAN and HSE06 on the channel's crystal in our DFT code (4 atoms): 11 s on 16 vCPUs (Intel Xeon).", "melt, quench and vibrations of the glass with PET-MAD, 6 runs (114 atoms): 1,018 to 1,078 s each on 4 vCPUs (Intel Xeon).", "r²SCAN relaxation of the glass in our DFT code, 6 runs (114 atoms): 362 to 572 s each on 16 vCPUs (AMD EPYC, Intel Xeon).", "levels of the glass in our DFT code, once with HSE06 and twice with dielectric-dependent PBE0, 6 runs (114 atoms): 192 to 746 s each on 16 vCPUs (AMD EPYC, Intel Xeon).", "melt and quench of the insulator on the channel with PET-MAD, 10 runs (291 atoms): 843 to 1,923 s each on 16 vCPUs (AMD EPYC, Intel Xeon).", "r²SCAN relaxation of the stack in our DFT code, 10 runs (381 atoms): 262 to 551 s each on 16 vCPUs (AMD EPYC, Intel Xeon)."]}